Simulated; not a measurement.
{"formula": "Y3Rh2AuZn3", "space_group": "P-62m", "property": "orbital make-up of the electronic states", "method": {"name": "r²SCAN, with Löwdin's projections of the states", "program": "our DFT code", "known_error": "In our tests on 61 crystals, our DFT code and VASP agreed within 0.05 eV on a centre and 1 point on a share nine times in ten, but another choice of orbitals often changes a share by 10 to 60% of itself, and typically moves a centre by 0.1 eV, or by 0.3 for an early metal's d and 0.7 for a metal's p."}, "notes": ["Our DFT code projects the states on free atoms' orbitals, made orthogonal by Löwdin's method, and our own script averages over energy, so counts and shares are approximate.", "A shell's centre is the mean energy of the middle 80% of its filled states, over all its element's atoms, and its marks are the means around their 10% and 90% points. Its count includes its share of the bonds, so a formally empty shell has one too.", "In our tests against measurement (in arXiv:1505.05245 and arXiv:2007.11150), r²SCAN put the d states of Zn and Cd 1.6 to 3.2 eV too high.", "Energies are from the Fermi level, and states are counted down to −12 eV, or −17 for Y 4d and Zn 3d. A shell may have gaps between its marks, so its centre is a mean and needn't be a level. Weight in a distant band can pull a mark far out, and the centre too.", "Densities of states are of both spins, and are converged to about 5%, except beside narrow peaks and in dips. Those at the Fermi level are averaged over about 0.1 eV, so beside a steep edge they take in its tail.", "The rest of the states lies in shells that aren't named, such as most elements' outer s, or in no orbital, as between the atoms. Most metals' empty p shells aren't projected on, so their neighbours' counts and shares take in part of that weight.", "The d shell of Y is wide enough to take in part of the neighbours' states, so its weight in the filled states and at the Fermi level can be too high.", "These states are calculated without spin–orbit coupling, which would split Au 5d."], "structure": {"cell": {"a": 7.248, "c": 3.828}, "sites": [["Y", "3f", 0.4101, 0, 0], ["Rh", "2d", "1/3", "2/3", 0.5], ["Au", "1a", 0, 0, 0], ["Zn", "3g", 0.7367, 0, 0.5]], "relaxed_in": "r²SCAN", "starting_structure": "a calculated one from the Open Quantum Materials Database"}, "values": {"filled_shells": {"Y 4d": {"electrons_per_atom": 2.2, "centre_eV": -2.44, "lower_mark_eV": -5.4, "upper_mark_eV": -0.4}, "Rh 4d": {"electrons_per_atom": 8.6, "centre_eV": -2.4, "lower_mark_eV": -3.4, "upper_mark_eV": -1.4}, "Au 5d": {"electrons_per_atom": 9.7, "centre_eV": -5.24, "lower_mark_eV": -6.6, "upper_mark_eV": -4.1}, "Zn 3d": {"electrons_per_atom": 10.0, "centre_eV": -7.34, "lower_mark_eV": -7.5, "upper_mark_eV": -7.0}}, "states_at_the_fermi_level_per_eV_per_atom": 0.45, "mean_states_per_eV_per_atom_in_ranges_from_the_fermi_level": {"−1.5 to 0 eV": 0.47, "−0.3 to 0 eV": 0.53, "0 to 0.3 eV": 0.59, "0 to 1.5 eV": 0.56}, "shares_at_the_fermi_level_percent": {"Y 4d": 49, "Rh 4d": 12, "Au 5d": 1, "the rest": 37}, "states_at_the_fermi_level_per_eV_per_atom_of_its_element": {"Y 4d": 0.67, "Rh 4d": 0.25, "Au 5d": 0.047, "Zn 3d": 0.005}}, "ground_state": {"method": "r²SCAN", "program": "our DFT code", "energy_above_hull_meV_per_atom": 19, "magnetic_order": "none"}, "notes_on_the_results": {"notes": ["Within 1.5 eV of the Fermi level the density of states, per eV and atom and averaged over about 0.1 eV, is highest (0.73) at +0.60 eV. It stays above half of that from −0.58 to +1.48 eV. Within 1.5 eV of the Fermi level it is lowest (0.29) at −0.70 eV."]}, "run_times": {"this_property": ["Our DFT code, r²SCAN single point with density of states (9 atoms, 324 k-points, 2,057-point k-mesh for the density of states): 23 s on 16 vCPUs (AMD EPYC)."]}}